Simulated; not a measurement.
{"film": "amorphous InGaZnO₄ (cooled at 270 K/ps)", "defect": "an oxygen vacancy", "method": "Plane-wave PAW DFT in VASP 6.6.1, with the potentials In_d, Ga_d_GW, Zn, O and H, at 450 eV, in a periodic amorphous cell of about 72 metal atoms, made self-consistent at the one k-point (¼, ¼, ¼). Each run begins with a rough one in PBEsol, which in a charged cell gives a BRMIX warning, as it starts from neutral atoms. Every run is a single point at a structure that r²SCAN relaxed in our DFT code, in a cell that a learned potential had quenched. A defect's structure is a minimum from a search about one site. It needn't be the lowest there, nor its charge the stable one. The cell has one defect for about 100 O, and a uniform background cancels any charge. Its O are matched to the perfect film's by the least movement, which also names any vacant site, and a distance from the defect is from the nearest of that site and its H. r²SCAN and LAK are meta-GGAs, and HSE06 is a screened hybrid. A shift is a core electron's binding energy, as XPS sees it, less its element's mean in the perfect cell. An initial-state shift has no hole, and is that of the depth of r²SCAN's 1s level, for the metals too. A shift with the hole comes from the cost in total energy of taking an electron from one atom's O 1s, In 3d, Ga 2p or Zn 2p shell and out of the cell, while the valence electrons relax, without spin, and the atoms and the other core electrons are held. That cost less the 1s level's depth is set against its mean over eight O, or two atoms of that metal, drawn at random from the perfect cell, and the difference is added to the initial-state shift. A defect's cell is aligned with the perfect one on the levels of the half of the atoms that lie furthest from the defect. The atoms described are any hydroxyl's O, the nearest metal to any H on metal and, where electrons are trapped, the nearby metal or pair of metals whose spheres gain most s electrons in r²SCAN. Beside an H, those must also match the metals that hold the electrons in our DFT code. If that leaves no O or no metal, the most changed one is added, which is that within 4 Å whose 1s level the defect moves most, up or down. In, Ga and Zn count as bonded to O within 2.65, 2.35 and 2.5 Å, and to H within 2.45, 2.2 and 2.25, and H to O within 1.3.", "film's_making": "The film is modelled by 8 cubic, periodic and stoichiometric cells of 168 atoms, with no surface and no hydrogen of their own. A learned potential cooled each from a melt, at 270 K/ps from 1,900 to 700 K, at no pressure. r²SCAN relaxed the cells to zero pressure, though a cube keeps a shear stress of about 1 GPa, and aged them: it put a vacancy (neutral, and +2) or a proton at each O, or a hydride beside each metal atom, relaxed, undid that and relaxed again, and kept any form that was over 0.04 eV lower with no O–O or metal–metal bond. A wider search can still find lower ones. A sputtered or ALD film isn't made so, and its structure may differ.", "known_errors": "An initial-state shift can have the wrong sign beside a defect: in our first 450 or so defects, r²SCAN's hole added 0.4 to 1.0 eV at a hydroxyl, and took 0.3 to 1.0 eV from a metal with trapped electrons, 0.2 ± 0.1 from a hydride's metal and 0.1 ± 0.2 from an O beside a vacancy. Beside a charged defect that was alone, with no free carriers, the shifts would be roughly 0.2 eV higher for each positive charge and lower for each negative one, which can be 100% of them, and that isn't added. The few drawn atoms leave the zero of the shifts with a hole unsure by about 0.04 eV, or 8% of a shift of 0.5 eV. In five defects' cells, a cutoff of 600 eV or four k-points moved r²SCAN's shifts by at most 0.01 eV, or 2% of their mean size. Between gases, such shifts were within about 5% of those of PySCF with all electrons, though each metal had only two or three gases. No larger cell was tried, and no second code has repeated a film.", "lab_check": "Against hydroxyls' measured O 1s shifts in eight crystalline hydroxides and oxyhydroxides, r²SCAN's were 14% (0.16 eV) off on average, mostly too small, which passes our bar of 25%. LAK's and HSE06's were 12% off. In amorphous InGaZnO₄, ZnGa₂O₄ and ZnAl₂O₄, seven separations of O 1s from a metal's line, less the same in that metal's own oxide, were 92% (0.23 eV) off in r²SCAN, which misses that bar, though the sources themselves scatter by 0.1 to 0.3 eV. The shifts of metal–metal bonds in GaSe and InSe had the right sign and were 33% too small, but are too few for a test. No shift at a vacancy or a hydride was checked.", "series": "XPS shifts: oxygen vacancies in amorphous InGaZnO₄ (cooled at 270 K/ps)", "cell": {"name": "cell 8, site 125", "atoms_with_no_defect": "In24 Ga24 Zn24 O96", "side_Å": 12.96, "film's_density_g/cm³": 5.75}, "charge": "+2", "metals_about_the_vacant_site_in_the_perfect_film": "Ga2Zn", "atoms_within_4_Å_of_the_defect_or_described_below,_by_their_numbers_in_this_cell,_xyz_in_Å": "the vacant site: 0.00 0.00 0.00; Ga 45: 1.77 -0.95 0.49; O 84: 0.98 -2.00 -0.80; O 159: 2.25 0.75 -0.03; Ga 35: 1.34 2.14 -0.85; Zn 67: -2.47 -0.39 -1.02; O 164: 1.06 -1.30 2.15; O 155: -1.58 0.78 -2.23; O 110: -0.22 3.05 -0.66; Ga 37: -0.40 -2.90 -1.65; O 103: 1.02 1.94 -2.66; O 73: -1.91 -1.93 -2.15; O 165: -3.23 -1.28 0.49; O 127: -3.12 1.60 1.10; O 106: -2.16 -0.37 3.07; O 163: 3.33 -1.94 0.62; Zn 54: 2.34 -2.14 -2.31; In 16: -1.07 -0.76 -3.71; In 6: -1.01 2.84 -2.59; O 141: 0.79 3.32 2.07", "atoms": [{"line": "O 1s of atom 159", "is": "the most changed O within 4 Å", "neighbours_(and_how_many_O_each_metal_has)": "Ga at 1.85 Å (4 O), Ga at 1.85 Å (4 O), In at 2.26 Å (5 O)", "from_the_defect_Å": 2.37, "in_the_perfect_film": "Ga at 1.85 Å (4 O), Ga at 2.01 Å (5 O), In at 2.08 Å (5 O)", "moved_from_there_Å": 0.2, "initial-state_shift_in_r²SCAN_eV": 0.7, "of_which_the_change_from_the_perfect_film_eV": 0.64, "shift_with_the_hole_eV": {"r²SCAN": 1.0, "LAK": 1.03, "HSE06": 1.02}}, {"line": "Zn 2p of atom 67", "is": "the most changed metal within 4 Å", "neighbours": "O at 1.90, 1.91, 1.99 and 2.22 Å; nearest metal Zn at 2.68 Å", "from_the_defect_Å": 2.7, "in_the_perfect_film": "O at 1.89, 1.93, 1.95 and 2.03 Å; nearest metal In at 3.04 Å", "moved_from_there_Å": 0.82, "initial-state_shift_in_r²SCAN_eV": 0.4, "of_which_the_change_from_the_perfect_film_eV": 0.93, "shift_with_the_hole_eV": {"r²SCAN": 0.31, "LAK": 0.3, "HSE06": 0.33}}], "other_atoms_within_4_Å": {"columns": "the atom (and its neighbours), its distance from the defect in Å, its initial-state shift in r²SCAN, and the change in that from the perfect film, in eV", "rows": ["Ga 45 (4 O, was 5 O) 2.07 0.09 0.37", "O 84 (Ga2Zn, was Ga2Zn2) 2.37 0.12 0.27", "Ga 35 (4 O) 2.67 0.38 0.61", "O 164 (GaZn2) 2.73 0.24 0.37", "O 155 (In2Zn2) 2.84 -0.32 0.36", "O 110 (InGaZn) 3.13 -0.13 -0.19", "Ga 37 (5 O) 3.36 0.18 0.33", "O 103 (InGa2) 3.45 -0.02 -0.05", "O 73 (InGaZn) 3.46 -0.22 0.29", "O 165 (Ga2Zn2) 3.51 1.05 0.24", "O 127 (Ga2Zn) 3.68 -0.03 0.04", "O 106 (InGa2) 3.77 0.36 0.10", "O 163 (Ga2Zn) 3.91 0.14 0.51", "Zn 54 (4 O) 3.92 0.22 0.12", "In 16 (6 O) 3.94 0.12 0.13", "In 6 (6 O, was 5 O) 3.98 -0.24 -0.19", "O 141 (In2Zn) 3.99 -0.16 0.16"]}, "initial-state_shifts_in_r²SCAN_of_the_cell's_95_O": {"mean_change_from_the_perfect_film_of_the_12_within_4_Å_eV": 0.23, "greatest_eV": {"here": 1.05, "at_the_same_sites_in_the_perfect_film": 0.92}, "number_over_+0.8_eV": {"here": 5, "at_the_same_sites_in_the_perfect_film": 5}}, "rough_addition_to_the_shifts_beside_the_defect_if_it_were_alone,_with_no_background_or_free_carriers,_as_a_point_charge_in_the_film's_calculated_static_permittivity_eV": 0.42, "mean_seconds_for_one_hole_on_16_vCPUs,_with_the_last_two_starting_from_r²SCAN's_orbitals": {"the start in PBEsol": 242, "r²SCAN": 435, "LAK": 462, "HSE06": 2554}, "run_times": ["r²SCAN ground state, with core levels and field gradients, in VASP, 2 runs (167 to 168 atoms): 486 to 765 s each on 16 vCPUs (Intel Xeon).", "single points with a core hole in r²SCAN, then LAK, then HSE06, in VASP, 2 runs (167 atoms): 3,375 to 4,016 s each on 16 vCPUs (AMD EPYC).", "LAK ground state, with core levels and field gradients, in VASP (167 atoms): 1,063 s on 16 vCPUs (AMD EPYC).", "HSE06 ground state, with core levels and field gradients, in VASP (167 atoms): 4,358 s on 16 vCPUs (AMD EPYC)."]}